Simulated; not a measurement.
{"formula": "Li2IrO3", "space_group": "C2/m", "property": "the optical frequencies, with the atoms that move in each", "method": {"name": "lattice dynamics at Γ, starting from the crystal as relaxed in PBEsol", "program": "our DFT code", "run_in": "PBEsol", "as_run": ["Our DFT code calculated the vibrations at Γ by perturbation theory in PBEsol, for the relaxed crystal, in its magnetic order."], "in_general": "The harmonic frequencies at the zone centre of the primitive cell are calculated in the ground state's own method and magnetic order, for a metal or an insulator. They leave out the longitudinal shift, anharmonicity and the rest of the zone, so they can't show that a crystal is stable. Against 15 or more crystals' measurements, r²SCAN's and HSE06's highest frequency was typically 2 or 3% off, more if soft. Our DFT code gives the force constants, or VASP the forces on displaced atoms, from which our own scripts take them. The scripts impose the crystal's symmetry and the acoustic sum rule, and find the modes.", "caveats": ["The ground state's runs didn't search the filling of the open d or f shell, so a state of lower energy, perhaps with a gap, may have been missed."]}, "notes": ["Our DFT code calculated the vibrations at Γ by perturbation theory in PBEsol, for the relaxed crystal, in its magnetic order."], "caution": "Some of these results are doubtful; see the notes after them.", "structure": {"cell": {"a": 4.952, "b": 8.966, "c": 5.093, "beta": 108.62}, "sites": [["Li", "2a", 0, 0, 0], ["Li", "2d", 0, 0.5, 0.5], ["Li", "4g", 0, 0.3388, 0], ["Ir", "4h", 0, 0.1699, 0.5], ["O", "4i", 0.2268, 0, 0.7251], ["O", "8j", 0.2507, 0.1687, 0.2577]], "relaxed_in": "PBEsol", "starting_structure": "a calculated one from the Open Quantum Materials Database"}, "values": {"lowest_optical_vibration_at_Γ_in_cm⁻¹": -140, "highest_vibration_at_Γ_without_the_longitudinal_shift_in_cm⁻¹": 617}, "notes_on_the_results": {"notes": ["Optical vibrations at Γ in cm⁻¹, each with the element that has the largest share of its kinetic energy: 140i (79% Ir), 165 (92% Ir), 177 (95% Li), 207 (89% Li), 216 (88% Ir), 245 (69% Li), 276 (96% O), 279 (65% O), 285 (94% Li), 289 (65% Li), 309 (76% O), 313 (83% O), 314 (95% Li), 316 (95% Li), 335 (97% Li), 344 (70% O), 355 (74% Li), 380 (85% Li), 387 (95% O), 393 (83% Li), 444 (78% Li), 456 (90% O), 491 (84% O), 497 (74% O), 502 (98% O), 504 (81% O), 512 (79% O), 518 (91% O), 536 (99% O), 540 (100% O), 546 (65% O), 556 (98% O), 617 (100% O).", "An imaginary frequency means that in PBEsol the crystal would distort along that vibration. Moving the atoms along the vibration at 140i cm⁻¹ would lower the space group to P-1.", "By site, the lowest vibration's kinetic energy is 79% Ir and 15% O2.", "With an imaginary vibration, no element's frequency in step with its copies is given, nor the root mean square of all."], "on_the_method": {"caveats": ["An imaginary frequency means that in PBEsol the crystal would distort along that vibration."]}}, "run_times": {"this_calculation": ["Our DFT code, PBEsol DFPT Γ-point phonons with their ground state (24 atoms, 432 k-points, spin-polarised): 2.1 h on 16 vCPUs (Intel Xeon)."]}}